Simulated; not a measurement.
{"formula": "V3Al7", "space_group": "C2/m", "property": "magnetic ground state among collinear orders", "method": {"name": "r²SCAN", "program": "dft", "known_error": "On metals of V to Ni other than oxides and halides in our tests, it told rightly whether a magnet has a net moment or is an antiferromagnet in 82 of 96, made strong magnets' net moments 14% too large on average, and gave moments to 13 of 22 that have no magnetic order. Its competing phases and elements may have used any of our builds. Put on one zero, their energies agreed within 0.13 meV per atom in nine of ten, but about one magnetic run in fifty ended in another state."}, "notes": ["The moments are spins alone, and a site's is that within a sphere whose radius is about 0.4 of its atom's shortest bond.", "A label such as V1 counts that element's sites, in the structure's order.", "Plain r²SCAN's moments in the antiferromagnetic metals that we tested were about right where the measured ones are large, but 1 to 2 μB too high where those are about 2 μB or less. Plain r²SCAN also gives moments, small or large, to many metals that have no magnetic order."], "caution": "Some of these results are doubtful; see the notes after them.", "values": {"magnetic_order": "antiferromagnetic", "kind_of_order_is_decided_in_this_method": true, "net_moment_μB_per_formula_unit": 0.0, "site_moments_μB": {"V1": [0.81, -0.81], "V2": [1.05, -1.05], "Al4": [0.04, -0.04]}, "list_of_orders": [{"order": "the ground state's order (spins opposed in all of the V2–V2 pairs at 2.80 Å and none of the V1–V2 pairs at 3.75 Å)", "energy_meV_per_magnetic_atom": -17.7}, {"order": "spins opposed in half of the V2–V2 pairs at 2.80 Å and all of the V1–V2 pairs at 3.75 Å (0.7 μB on V)", "energy_meV_per_magnetic_atom": -10.1}, {"order": "spins opposed in none of the V2–V2 pairs at 2.80 Å and all of the V1–V2 pairs at 3.75 Å (0.4 μB on V)", "energy_meV_per_magnetic_atom": -5.0}, {"order": "parallel spins (0.3 μB on V)", "energy_meV_per_magnetic_atom": 0}]}, "structure": {"cell": {"a": 14.051, "b": 3.751, "c": 5.589, "beta": 98.19}, "sites": [["V", "2a", 0, 0, 0], ["V", "4i", 0.195, 0, 0.6055], ["Al", "2c", 0, 0, 0.5], ["Al", "4i", 0.2033, 0, 0.1063], ["Al", "4i", 0.3953, 0, 0.6984], ["Al", "4i", 0.4026, 0, 0.1993]], "relaxed_in": "r²SCAN", "starting_structure": "a calculated one from the Alexandria database"}, "ground_state": {"method": "r²SCAN", "program": "dft", "energy_above_hull_meV_per_atom": 75}, "notes_on_the_results": {"notes": ["By their coarse meshes of k-points, the list's energies can be several meV off.", "Spins are opposed in all of the V2–V2 pairs at 2.80 Å and in none of the V1–V1 pairs at 3.75 Å. The spins form (100) layers 1.5 to 2.7 Å apart, three up and three down.", "This is the lowest state found from 23 collinear starts. The list's distances and energies, per V, are from rougher runs with fewer k-points, on one structure close to the final one. With the two compared states relaxed and with the full k-points, this state lies 9.7 meV per V below parallel spins."]}}